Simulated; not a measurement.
{"formula": "Ba5SrIn4", "space_group": "P4/mmm", "property": "Bader charges", "method": {"name": "r²SCAN, with Bader's analysis of the density", "program": "our DFT code", "known_error": "In our tests on over 100 crystals, our DFT code's and VASP's mean charges of an element differed by 0.01 e in the median, and by about 0.3 e at most, in perchlorates, where our DFT code's match a calculation with all the electrons."}, "notes": ["Sites are numbered by element in the order of the structure's list, and are given only where an element's atoms differ by 0.05 e or more.", "A Bader charge is not an oxidation state: in a salt it's usually smaller, and in an alloy it also counts how the atoms share the space.", "Our own script averages the atoms' charges, and gives any maximum of the density on a bond between two like atoms of a non-metal or metalloid to those atoms.", "Electrons between the atoms, as in an electride, count as an atom's unless the density has a maximum there."], "structure": {"cell": {"a": 4.311, "c": 23.28}, "sites": [["Ba", "1a", 0, 0, 0], ["Ba", "2g", 0, 0, 0.1804], ["Ba", "2g", 0, 0, 0.355], ["Sr", "1d", 0.5, 0.5, 0.5], ["In", "2h", 0.5, 0.5, 0.0909], ["In", "2h", 0.5, 0.5, 0.2713]], "relaxed_in": "r²SCAN", "starting_structure": "a calculated one from the Alexandria database"}, "values": {"mean_charges_e": {"Ba": 1.04, "Sr": -0.19, "In": -1.26}, "charges_of_unlike_sites_e": {"Ba1": 1.13, "Ba2": 1.12, "Ba3": 0.93, "In1": -1.12, "In2": -1.39}, "mean_basin_volumes_Å3": {"Ba": 34.2, "Sr": 66.5, "In": 48.8}}, "ground_state": {"method": "r²SCAN", "program": "our DFT code", "energy_above_hull_meV_per_atom": 68, "magnetic_order": "none"}, "run_times": {"this_property": ["Our DFT code, r²SCAN single point with Bader charges (10 atoms, 256 k-points): 42 s on 4 vCPUs (Intel Xeon)."]}}